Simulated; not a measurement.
{"formula": "Sc4IrAg3", "space_group": "P4/mmm", "property": "Bader charges", "method": {"name": "r²SCAN, with Bader's analysis of the density", "program": "our DFT code", "known_error": "In our tests on over 100 crystals, our DFT code's and VASP's mean charges of an element differed by 0.01 e in the median, and by about 0.3 e at most, in perchlorates, where our DFT code's match a calculation with all the electrons."}, "notes": ["Sites are numbered by element in the order of the structure's list, and are given only where an element's atoms differ by 0.05 e or more.", "A Bader charge is not an oxidation state: in a salt it's usually smaller, and in an alloy it also counts how the atoms share the space.", "Our own script averages the atoms' charges, and gives any maximum of the density on a bond between two like atoms of a non-metal or metalloid to those atoms.", "Electrons between the atoms, as in an electride, count as an atom's unless the density has a maximum there.", "The values leave out spin–orbit coupling."], "values": {"mean_charges_e": {"Sc": 1.57, "Ir": -1.99, "Ag": -1.43}, "charges_of_unlike_sites_e": {"Sc1": 1.61, "Sc2": 1.54, "Ag1": -1.52, "Ag2": -1.39}, "mean_basin_volumes_Å3": {"Sc": 11.4, "Ir": 26.9, "Ag": 26.6}}, "structure": {"cell": {"a": 3.309, "c": 13.901}, "sites": [["Sc", "2g", 0, 0, 0.1118], ["Sc", "2g", 0, 0, 0.3709], ["Ir", "1c", 0.5, 0.5, 0], ["Ag", "1d", 0.5, 0.5, 0.5], ["Ag", "2h", 0.5, 0.5, 0.2435]], "relaxed_in": "r²SCAN", "starting_structure": "a calculated one from the Alexandria database"}, "ground_state": {"method": "r²SCAN", "program": "our DFT code", "energy_above_hull_meV_per_atom": 27, "magnetic_order": "none"}, "notes_on_the_results": {"notes": ["The remaining notes are on the crystal's structure and ground state.", "Another structure of this formula, one built by analogy with a form of Sc₄Ag₃In, in space group R-3m, lies 21 meV per atom below the crystal."]}, "run_times": {"this_property": ["Our DFT code, r²SCAN single point with Bader charges (8 atoms, 576 k-points): 19 s on 4 vCPUs (AMD EPYC)."]}}